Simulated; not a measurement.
{"formula": "FeNi2", "space_group": "I4/mmm", "property": "magnetic moments under pressure", "method": {"name": "r²SCAN, from cells of slightly less and more volume with the shape and atoms relaxed, at 0 K", "program": "dft", "known_error": "In our tests of r²SCAN on three strongly magnetic metals, the net moment's fall with pressure was within 12% of the measured one in two of them, but three times too small in YFe₂, and in 29 crystals whose d ln m/d ln V was 1 or more, another meta-GGA found no magnetic order in half, and typically differed by a factor of two in the rest."}, "notes": ["The remaining notes are on the crystal's structure and ground state.", "r²SCAN puts the magnetic metals Cr, Fe and Co too low in energy beside many of their compounds, so one that has been made can seem unstable, most of all where that element is among its competing phases.", "r²SCAN can give a metal moments that are too large, or that the real one lacks, and can choose the wrong order."], "structure": {"cell": {"a": 2.501, "c": 10.496}, "sites": [["Fe", "2a", 0, 0, 0], ["Ni", "4e", 0, 0, 0.332]], "relaxed_in": "r²SCAN", "starting_structure": "a calculated one from the Alexandria database"}, "values": {"log_moment_slope_with_log_volume": 0.48, "hydrostatic_bulk_modulus_GPa": 205}, "ground_state": {"method": "r²SCAN", "program": "dft", "energy_above_hull_meV_per_atom": 50, "magnetic_order": "ferromagnetic"}, "notes_on_the_results": {"notes": ["With 2% less and more volume (steps of 0.02 in ln V), and the shape and atoms relaxed, in the same magnetic order, the pressure changes by +4.28 and −3.91 GPa, which is a bulk modulus of 205 GPa. Each 1% of volume changes a by 0.35% and c by 0.31%.", "The integral of the spin density's size, which is 1.63 μB per atom, changes by −1.00% when squeezed and by +0.91% when stretched, so d ln m/d ln V is 0.48. The net moment changes by −0.033 and +0.029 μB per formula unit.", "The remaining notes are on the crystal's structure and ground state.", "Another structure of this formula, one from Alexandria in space group I4_1/amd, lies 35 meV per atom below the crystal."]}, "run_times": {"this_property": ["r²SCAN relaxation in a fixed cell, 5 runs (3 atoms, 6,561 k-points, spin-polarised): from 10 s (3 steps) to 20 s (1 step) on 16 vCPUs, summing to 80 s."]}}